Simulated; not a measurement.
{"material": "amorphous Sb₃₃Ge₇S₅₀Se₁₀", "nominal_atomic_percent": {"Ge": 7.0, "S": 50.0, "Sb": 33.0, "Se": 10.0}, "how_its_cells_were_made": "A learned potential (a NEP) cooled 6 melts of about 100 atoms (starting temperature 1200 K) at 0.7 K/ps, under 0.3 GPa, and another, PET-MAD, annealed them. VASP, in r²SCAN+rVV10 without spin, then relaxed each glass's atoms and volume at 0 K. The melts were cooled under a load, which was chosen to bring six trial glasses near their measured densities. So fast a quench leaves more disorder than a real glass has, and the composition may really crystallise or unmix.", "cell": "Number 5 of 6. One cell's values scatter about the glass's.", "atoms_in_the_cell": {"Ge": 7, "S": 49, "Sb": 32, "Se": 10}, "structure": {"method": "A learned potential's quench, last relaxed in r²SCAN+rVV10 by our DFT code.", "cubic_cell_side_angstrom": 14.225, "positions_angstrom": {"Ge": [[14.15, 11.78, 0.62], [10.09, 6.18, 1.49], [5.51, 10.68, 4.95], [8.55, 3.29, 8.06], [1.55, 8.67, 0.37], [7.7, 0.4, 9.85], [13.88, 2.8, 9.77]], "S": [[5.26, 11.06, 9.21], [6.36, 3.72, 7.78], [6.75, 12.1, 6.16], [0.15, 13.88, 14.19], [12.57, 2.21, 11.45], [8.14, 10.06, 13.86], [10.45, 8.31, 1.96], [0.07, 13.09, 10.4], [14.15, 9.36, 5.35], [6.05, 10.42, 2.82], [1.4, 10.67, 13.57], [6.07, 4.08, 4.1], [11.39, 4.89, 2.82], [11.32, 12.87, 8.33], [10.94, 5.6, 13.71], [5.81, 8.82, 6.15], [4.54, 0.96, 2.92], [13.48, 5.75, 5.73], [8.21, 1.33, 11.82], [10.83, 1.35, 4.17], [5.54, 0.67, 9.75], [7.56, 1.02, 4.99], [10.3, 9.94, 5.83], [0.6, 11.55, 2.7], [6.0, 12.83, 13.13], [2.75, 7.52, 13.14], [1.9, 0.79, 5.26], [2.96, 8.66, 2.1], [2.61, 4.31, 4.16], [11.2, 7.32, 7.96], [2.03, 4.56, 7.89], [2.53, 7.63, 5.92], [0.5, 4.9, 13.42], [7.77, 7.14, 8.8], [7.34, 7.03, 12.47], [12.02, 11.25, 0.37], [1.7, 2.69, 10.72], [0.41, 2.28, 2.36], [3.1, 1.46, 14.15], [13.3, 9.99, 8.41], [13.09, 4.82, 9.33], [13.81, 8.02, 1.2], [6.85, 2.07, 0.82], [8.97, 1.12, 8.15], [11.15, 10.53, 11.25], [2.65, 13.01, 7.82], [4.5, 7.54, 10.08], [9.48, 11.53, 3.11], [10.16, 2.2, 0.51]], "Sb": [[5.26, 1.91, 5.04], [10.84, 12.85, 10.79], [7.66, 4.1, 13.79], [0.67, 7.25, 4.33], [6.29, 5.95, 10.53], [3.7, 11.02, 2.25], [2.51, 12.49, 10.23], [8.82, 2.75, 3.82], [1.34, 6.27, 11.56], [10.81, 0.27, 1.94], [12.06, 3.76, 0.72], [0.44, 2.51, 12.84], [7.08, 10.21, 7.75], [13.92, 10.2, 10.93], [13.73, 12.53, 7.97], [8.0, 9.22, 11.53], [0.64, 2.86, 4.74], [9.94, 12.35, 5.39], [2.27, 1.19, 7.64], [11.81, 8.78, 14.12], [3.49, 5.43, 6.16], [1.84, 0.34, 1.77], [8.41, 12.46, 13.51], [10.79, 9.82, 8.28], [9.92, 6.72, 9.95], [5.12, 9.67, 11.22], [0.23, 6.32, 7.9], [12.76, 10.46, 3.7], [4.57, 2.98, 1.27], [6.89, 5.4, 6.05], [8.13, 13.33, 2.08], [5.8, 0.97, 12.35]], "Se": [[7.8, 5.72, 1.69], [12.55, 12.69, 5.0], [9.46, 4.32, 6.07], [2.11, 10.01, 9.7], [13.37, 7.66, 11.48], [8.35, 12.35, 9.96], [9.61, 4.11, 9.98], [5.2, 4.38, 13.09], [13.85, 1.45, 7.82], [3.28, 11.42, 4.77]]}}, "density": {"method": "The volume that VASP's r²SCAN+rVV10 gave after the learned potential's quench.", "known_error": "It was about 4% under the measured density in 32 chalcogenide glasses and films.", "g_per_cm3": 3.9}, "thermal_conductivity": {"method": "Calculated by the harmonic theory of Allen and Feldman, in r²SCAN+rVV10 without spin, by our plane-wave PAW DFT code. That relaxed the cell's atoms again at its volume, to 0.003 eV/Å, and found its force constants by perturbation theory, at 300 eV and Γ. They were interpolated to 4×4×4 wavevectors, with the long-ranged forces of the Born charges. A mode's diffusivity sums its couplings to the others by the heat flux, and we gave that sum's delta function a Gaussian's standard deviation of 0.47 meV, which is four spacings of the lower half of the modes. The modes have Bose–Einstein statistics, and the structure is frozen at every temperature. Anharmonicity, the long free paths of sound waves, any electrons' heat and a film's interfaces are left out.", "known_error": "It usually reads low, and it failed its check on changes. For about 35 chalcogenide glasses and films at room temperature, it gave a median of about 0.75 of the measured value, and 0.6 to 1.15 for eight in ten. Most bulk selenides read about 0.7, as did Ge₂Sb₂Te₅, the best-measured film, while one laboratory's films and two Te-rich glasses mostly read high. It followed the changes among bulk Ge–Ga–Se glasses, but among like tellurides it did worse than assuming none. Other temperatures are unchecked, and many such glasses soften or crystallise below 600 K.", "at_300_k_w_per_m_k": 0.17, "along_x_y_and_z_at_300_k_w_per_m_k": [0.141, 0.2, 0.169], "by_temperature_w_per_m_k": {"100 K": 0.143, "150 K": 0.157, "200 K": 0.164, "250 K": 0.168, "300 K": 0.17, "400 K": 0.173, "500 K": 0.174, "600 K": 0.175}}, "dielectric_response": {"method": "Perturbation theory in r²SCAN+rVV10 by our DFT code, on one shifted k-point, with the ions' part from the harmonic modes at Γ. One soft mode can dominate that part in a cell.", "known_error": "These weren't checked against measurements, and defect levels in a quenched cell's gap can inflate them. In 99 chalcogenide cells the electronic constant was a median 6% above that of a method in VASP, and the static one 9%. In this cell, the program warned that the k-points may be too few for this response.", "electronic_dielectric_constant": 7.01, "static_dielectric_constant": 14.7, "mean_born_charges_e": {"Ge": 2.7, "S": -1.84, "Sb": 2.78, "Se": -1.76}}, "run_times": ["r²SCAN+rVV10 relaxation, perturbation theory with a field and Allen–Feldman sums in our DFT code (98 atoms): 1,011 s on 16 vCPUs (AMD EPYC)."]}